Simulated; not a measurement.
{"formula": "SrAg2BiSb", "space_group": "P4/nmm", "property": "relaxed structure and formation energy", "method": {"name": "r²SCAN+rVV10", "program": "our DFT code"}, "notes": ["A learned potential took the relaxation's first steps, and DFT finished it. No distortion of lower symmetry was looked for, except any that an order of spins or orbitals brings, so the crystal may be unstable against one.", "The values with spin–orbit coupling rest on a further run, with no atom moved. All the others leave it out. In our tests on six compounds, our DFT code and VASP differed by 0.01 eV per atom on average in the coupling's effect on the formation energy.", "The hull is built from a list of measured and predicted phases of these elements, in the same method. Most of those were relaxed by a learned potential and then loosely by DFT, which in a few left the potential's cell as it was.", "In our tests the cohesive energies of 22 transition metals missed by 0.4 eV per atom on average, and a compound carries its elements' errors in proportion.", "Without spin–orbit coupling, which lowers free atoms of Tl, Pb, Bi and Po, the cohesive energy is too high.", "The states at the Fermi level are averaged over about 0.1 eV.", "A label such as Ag1 counts that element's sites, in the structure's order.", "Our list of phases has no other structure of this formula, so none was compared."], "structure": {"origin_choice": 2, "cell": {"a": 4.7, "c": 12.112}, "sites": [["Sr", "2c", 0.25, 0.25, 0.228], ["Ag", "2a", 0.75, 0.25, 0], ["Ag", "2c", 0.25, 0.25, 0.648], ["Bi", "2b", 0.75, 0.25, 0.5], ["Sb", "2c", 0.25, 0.25, 0.8675]], "relaxed_in": "r²SCAN+rVV10", "before_relaxation": {"source": "a calculated one from the Open Quantum Materials Database", "space_group": "P4/nmm", "origin_choice": 2, "cell": {"a": 4.758, "c": 12.156}, "sites": [["Sr", "2c", 0.25, 0.25, 0.2309], ["Ag", "2a", 0.75, 0.25, 0], ["Ag", "2c", 0.25, 0.25, 0.6481], ["Bi", "2b", 0.75, 0.25, 0.5], ["Sb", "2c", 0.25, 0.25, 0.8686]]}}, "values": {"formation_energy_eV_per_atom": -0.467, "energy_above_hull_meV_per_atom": 55, "cohesive_energy_eV_per_atom": 3.19, "band_gap_eV": 0.0, "states_at_fermi_level_per_eV_per_atom": 0.24, "unenhanced_sommerfeld_coefficient_mJ_per_K2_per_mol_of_atoms": 0.57, "density_g_per_cm3": 7.87, "volume_Å3_per_atom": 26.75, "magnetic_order": "none", "formation_energy_with_spin_orbit_eV_per_atom": -0.455, "band_gap_with_spin_orbit_eV": 0.0, "states_at_fermi_level_with_spin_orbit_per_eV_per_atom": 0.26, "dimensions_of_bonding": 3, "is_polar": false, "nearest_neighbours_Å": {"Ag–Sb": 2.66, "Ag–Bi": 2.96, "Sr–Sb": 3.52}, "neighbours": {"Sr": "4 Sb at 3.52 Å, 8 Ag (4 at 3.63 and 4 at 3.65 Å) and 4 Bi at 4.05 Å", "Ag1": "4 Sb at 2.85 Å, 4 Ag at 3.32 Å and 4 Sr at 3.63 Å", "Ag2": "1 Sb at 2.66 Å, 4 Bi at 2.96 Å and 4 Sr at 3.65 Å", "Bi": "4 Ag at 2.96 Å, 4 Bi at 3.32 Å and 4 Sr at 4.05 Å [distorted cuboctahedron]", "Sb": "5 Ag (1 at 2.66 and 4 at 2.85 Å) and 4 Sr at 3.52 Å"}, "lowest_mixture_of_other_formulas": [{"formula": "SrAgSb", "space_group": "P6_3/mmc", "share_of_atoms": 0.6, "formation_energy_eV_per_atom": -0.87, "structure_is_by_analogy": true}, {"formula": "Ag", "share_of_atoms": 0.2}, {"formula": "Bi", "share_of_atoms": 0.2}], "energy_above_that_mixture_meV_per_atom": 55}, "notes_on_the_results": {"notes": ["The formation energy is relative to fcc Sr (ferromagnetic in r²SCAN+rVV10, unlike the real metal; the moments lower that metal by about 8 meV per Sr atom), fcc Ag, rhombohedral Bi and rhombohedral Sb.", "No lower state came from starting with parallel spins.", "Its electrons could fill whole bands, but these overlap the next by at least 1.31 eV."], "on_the_method": {"known_error": "On compounds with a large volume per atom in our tests, it missed measured formation enthalpies by 0.06 eV per atom and volumes by 1.7% on average. Its competing phases and elements may have used any of our builds. Put on one zero, their energies agreed within 0.13 meV per atom in nine of ten, but about one magnetic run in fifty ended in another state."}}, "run_times": {"relaxation_and_ground_state": ["The learned potential PET-MAD, first guess at the structure, which DFT may not use (10 atoms): 13 s on 4 vCPUs (AMD EPYC).", "Our DFT code, r²SCAN+rVV10 single point, 5 runs (10 atoms): from 10 s (128 k-points, light settings) to 20 s (324 k-points) on 4 vCPUs (AMD EPYC), summing to 78 s.", "Our DFT code, r²SCAN+rVV10 relaxation (10 atoms, 128 k-points, 6 steps): 10 s on 16 vCPUs (AMD EPYC).", "Our DFT code, r²SCAN+rVV10 single point with band energies (10 atoms, 196 k-points, bands at 104 k-points): 25 s on 16 vCPUs (Intel Xeon).", "Our DFT code, r²SCAN+rVV10 single point with density of states (10 atoms, 72 k-points, 576-point k-mesh for the density of states): 11 s on 16 vCPUs (AMD EPYC).", "Our DFT code, r²SCAN+rVV10+SOC single point with density of states (10 atoms, 72 k-points, 576-point k-mesh for the density of states): 24 s on 16 vCPUs (AMD EPYC).", "Together these used 25 vCPU-minutes."]}}